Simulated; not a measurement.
{"material": "amorphous As₃₂Se₄₃Te₂₅", "family": "selector and phase-change alloys", "design": {"base": "Se", "second": "Te", "second_percent": 25, "third": "As", "third_percent": 32, "fourth": null, "fourth_percent": 0}, "nominal_atomic_percent": {"As": 32.0, "Se": 43.0, "Te": 25.0}, "method": "One cell of this glass, which learned potentials quenched from the melt and DFT then relaxed. One cell's values scatter about the glass's. The melts were cooled under a load, which was chosen to bring six trial glasses near their measured densities. So fast a quench leaves more disorder than a real glass has, and the composition may really crystallise or unmix. VASP then calculated the cells in r²SCAN+rVV10 at one k-point, without spin. A cell counts as relaxed if no force is over 0.15 eV/Å. A learned potential proposes how the ions follow a strain or a field, and directions in which it slides are pinned. That can leave one cell's modulus a fifth too high. The moduli are Voigt's averages, an upper bound. Neighbours are counted within 0.4 Å of the sum of their covalent radii but not across four-membered rings, and their means are over the atoms. The mean bond length averages each kind of bond's median. The formation energy is from the elements' crystals and molecules, whose runs had their own cutoff and k-meshes, with no correction. The electrons' responses are plain r²SCAN's. The spectrum is of independent electrons on a finer mesh, with the empty bands raised by HSE06's shift. Tauc's line is fitted where α is 100,000 to 400,000 per cm. The index is at 1550 nm, from that spectrum alone. The index leaves out the defects' absorption, below the Tauc gap or under 0.25 eV in r²SCAN. A nearly gapless cell's index can be a fifth from the others'.", "check_against_measurements": {"summary": "Against measurements on chalcogenide films and glasses, this method's mean error, and its root-mean-square error in a change, were: density 3% low and 4% (32 cases, and 1 with no value); Young's modulus 14% low and 20% (32 cases); index 7% high and 11% (18 cases); dielectric constant κ 4% high and 24% (8 cases, and 2 with no value); Tauc gap 22% low and 29% (27 cases). Over amorphous materials of all sorts, they were 1% high and 2% for 50 bond lengths, and 1% high and 13% for 53 coordination numbers. Between like materials the Tauc gap did no better than predicting no change. There were too few cases to judge dielectric constant κ. No formation energy or thermal conductivity was compared.", "properties": {"density": {"bar": "met", "least_change_taken_as_resolved": "10%"}, "Young's modulus": {"bar": "missed, with an error in a change of 20%, against a bar of 13% and 44% for predicting no change", "least_change_taken_as_resolved": "22%"}, "refractive index": {"bar": "missed, with an error in a change of 11%, against a bar of 3.5% and 22% for predicting no change", "least_change_taken_as_resolved": "13%"}, "mean bond length": {"bar": "missed, with an error in a change of 2.7% among films, against a bar of 2% and 22% for predicting no change", "least_change_taken_as_resolved": "4%"}, "mean coordination number": {"bar": "missed, with an error in a change of 13% (15% among films), against a bar of 10% and 69% for predicting no change", "least_change_taken_as_resolved": "17%"}}, "failed": {"Tauc gap, between like materials": "an error in a change of 29%, against a bar of 9% and 24% for predicting no change"}}, "atoms_in_the_cell": {"As": 32, "Se": 43, "Te": 25}, "density_g_per_cm3": 4.855, "youngs_modulus_gpa": 16.704, "mean_coordination": 2.34, "mean_bond_length_angstrom": 2.509, "formation_energy_ev_per_atom": 0.018, "refractive_index": 3.29, "tauc_gap_ev": 1.107, "bulk_modulus_gpa": 14.849, "shear_modulus_gpa": 6.363, "hse06_gap_between_levels_at_gamma_ev": 0.264, "failures": ["It gave no response to a field. Its gap in r²SCAN is under 0.25 eV, which is too narrow for a finite field."], "structure_from_the_learned_potential": {"cubic_cell_side_angstrom": 14.571, "positions_angstrom": {"As": [[8.317, 9.158, 1.809], [9.003, 12.752, 7.241], [2.504, 3.976, 3.693], [9.694, 3.884, 8.551], [12.678, 2.739, 10.587], [10.502, 1.126, 5.634], [13.257, 8.78, 11.182], [9.425, 12.481, 0.297], [6.723, 10.066, 3.495], [1.231, 12.722, 0.72], [6.704, 8.311, 9.855], [9.261, 4.425, 4.968], [14.454, 0.181, 1.223], [12.748, 8.822, 4.606], [14.235, 14.146, 10.825], [5.775, 13.967, 11.482], [0.964, 2.235, 8.621], [6.677, 5.688, 0.38], [12.576, 10.517, 8.333], [13.394, 0.963, 8.949], [13.575, 4.301, 14.193], [4.334, 7.084, 12.572], [0.169, 8.099, 3.337], [12.563, 5.266, 3.364], [12.711, 12.728, 7.177], [6.76, 7.097, 5.154], [5.302, 3.564, 5.607], [6.664, 2.335, 13.476], [0.322, 8.756, 14.465], [9.999, 6.687, 10.391], [0.732, 8.761, 6.959], [2.24, 7.842, 10.0]], "Se": [[13.246, 10.007, 13.275], [8.085, 3.76, 0.21], [8.459, 4.81, 10.472], [2.306, 13.658, 13.359], [8.534, 2.163, 4.616], [1.154, 1.072, 3.032], [2.296, 9.843, 13.525], [7.291, 9.492, 14.184], [4.085, 11.384, 5.536], [1.523, 6.749, 8.009], [10.864, 11.314, 9.806], [3.509, 5.905, 10.649], [0.844, 3.771, 5.459], [5.199, 11.661, 11.514], [10.743, 4.388, 2.041], [11.428, 5.554, 8.805], [1.449, 14.187, 6.17], [9.844, 10.987, 2.182], [11.715, 13.134, 0.013], [0.075, 4.019, 9.967], [11.28, 7.352, 3.439], [14.424, 10.006, 1.9], [8.118, 13.632, 12.007], [7.56, 5.431, 3.545], [4.049, 2.15, 4.077], [14.198, 5.539, 1.561], [6.233, 5.681, 12.59], [0.43, 7.159, 11.533], [4.299, 3.023, 7.762], [1.931, 8.736, 4.832], [5.983, 14.213, 9.083], [3.761, 5.409, 5.206], [14.455, 10.451, 9.869], [11.699, 3.021, 6.416], [8.267, 8.998, 5.115], [4.62, 4.481, 1.052], [9.757, 0.383, 7.82], [13.375, 1.269, 12.4], [8.833, 0.007, 1.381], [5.244, 8.134, 3.563], [8.12, 4.943, 7.058], [10.853, 11.884, 5.887], [13.326, 7.444, 6.469]], "Te": [[14.482, 12.377, 5.232], [3.871, 9.121, 0.874], [10.241, 7.012, 0.037], [11.621, 13.424, 11.16], [3.176, 1.307, 14.333], [11.944, 5.841, 12.761], [5.018, 11.683, 1.092], [5.032, 8.14, 7.836], [13.697, 2.143, 4.428], [2.497, 0.989, 10.418], [6.329, 2.178, 9.068], [12.551, 13.428, 2.493], [8.686, 1.53, 11.913], [6.405, 0.373, 0.657], [11.882, 2.587, 0.649], [8.96, 8.313, 8.545], [1.823, 13.178, 8.468], [9.56, 9.249, 13.01], [3.739, 10.658, 7.96], [3.097, 13.066, 2.542], [7.305, 10.817, 10.19], [2.329, 3.052, 12.357], [7.884, 13.086, 4.834], [2.862, 6.003, 0.022], [5.291, 13.638, 5.517]]}}, "structure_relaxed_by_dft": {"cubic_cell_side_angstrom": 14.537, "positions_angstrom": {"As": [[8.359, 8.972, 1.539], [8.988, 12.525, 7.006], [2.46, 3.676, 4.103], [9.517, 4.203, 8.578], [12.445, 2.501, 10.18], [10.304, 1.052, 5.445], [13.024, 9.218, 11.796], [9.496, 12.545, 0.432], [6.521, 9.893, 3.014], [1.477, 12.741, 0.703], [6.944, 8.454, 9.739], [9.115, 4.54, 5.092], [0.001, 0.099, 1.438], [12.94, 9.046, 4.035], [14.382, 14.198, 10.615], [5.577, 13.985, 11.384], [1.045, 2.445, 8.565], [6.442, 5.624, 0.146], [12.418, 10.39, 8.667], [13.595, 0.875, 8.635], [13.546, 3.799, 14.204], [4.032, 6.891, 12.458], [0.511, 7.929, 3.264], [12.569, 5.494, 3.194], [12.601, 12.44, 7.21], [6.417, 7.055, 4.88], [5.3, 3.574, 6.041], [6.846, 2.159, 13.717], [0.839, 8.864, 14.496], [10.565, 7.192, 9.748], [0.422, 8.881, 6.969], [1.578, 7.887, 10.228]], "Se": [[13.543, 10.292, 13.899], [8.195, 3.988, 14.5], [8.886, 5.625, 10.492], [2.247, 13.774, 13.228], [8.333, 2.287, 4.743], [1.221, 0.874, 3.324], [2.456, 10.081, 13.14], [7.604, 9.246, 13.784], [3.979, 10.891, 5.449], [0.56, 6.884, 8.303], [10.639, 11.542, 9.787], [2.767, 5.806, 10.719], [0.52, 3.706, 5.621], [4.88, 11.737, 10.983], [10.736, 4.307, 2.19], [11.415, 5.601, 8.109], [1.46, 13.97, 6.288], [9.911, 10.793, 2.047], [11.776, 13.146, 0.087], [14.327, 4.016, 9.865], [11.346, 7.581, 2.984], [1.227, 9.909, 2.103], [7.763, 13.362, 12.298], [7.506, 5.41, 3.478], [3.865, 1.909, 4.898], [14.051, 5.578, 1.232], [5.822, 5.343, 12.368], [14.453, 7.263, 11.871], [4.54, 3.499, 8.343], [1.929, 8.266, 5.147], [6.271, 0.077, 9.157], [3.645, 5.29, 5.53], [14.271, 10.638, 10.249], [11.584, 2.862, 6.341], [7.828, 9.074, 4.881], [4.57, 4.313, 1.068], [9.733, 0.187, 7.609], [13.152, 1.366, 12.199], [9.117, 0.044, 1.769], [5.109, 7.906, 3.031], [7.855, 5.213, 7.082], [10.869, 11.604, 5.755], [12.888, 7.922, 6.126]], "Te": [[14.45, 12.133, 5.324], [4.489, 9.703, 0.086], [11.146, 7.007, 14.076], [11.665, 13.64, 11.068], [3.281, 1.38, 14.282], [11.524, 4.596, 12.669], [5.397, 12.308, 0.435], [4.931, 7.642, 8.133], [13.582, 1.836, 4.663], [2.418, 1.196, 10.523], [6.499, 2.551, 9.672], [12.757, 13.042, 2.57], [8.877, 1.104, 12.411], [6.708, 0.701, 1.414], [12.088, 2.335, 1.319], [8.998, 8.654, 8.129], [1.855, 13.062, 8.634], [9.887, 8.911, 12.541], [3.575, 9.985, 7.839], [3.546, 13.223, 2.306], [6.914, 11.029, 9.473], [2.203, 3.209, 12.481], [7.635, 12.965, 4.741], [2.871, 6.029, 0.231], [5.149, 13.125, 5.842]]}}, "run_times": ["melt and quench on a learned NEP in LAMMPS, and an anneal on PET-MAD-S 1.6, 6 runs (100 atoms): 900 to 1,606 s each on 4 vCPUs (AMD EPYC).", "r²SCAN+rVV10 relaxation in VASP, 6 runs (100 atoms): 725 to 2,172 s each on 16 vCPUs (AMD EPYC, Intel Xeon).", "r²SCAN response to a field in VASP, with no result, 2 runs: 65 to 121 s each on 16 vCPUs (AMD EPYC, Intel Xeon).", "r²SCAN+rVV10 elastic constants in VASP, with no result: 863 s on 16 vCPUs (Intel Xeon).", "HSE06 levels in VASP, 4 runs (100 atoms): 181 to 607 s each on 16 vCPUs (AMD EPYC, Intel Xeon).", "r²SCAN optical spectrum in VASP, 4 runs (100 atoms): 462 to 803 s each on 16 vCPUs (AMD EPYC).", "r²SCAN response to a field in VASP, 2 runs (100 atoms): 1,905 to 2,498 s each on 16 vCPUs (AMD EPYC).", "r²SCAN+rVV10 force constants in VASP, 2 runs (100 atoms): 461 to 490 s each on 16 vCPUs (AMD EPYC).", "r²SCAN+rVV10 elastic constants in VASP, 5 runs (100 atoms): 676 to 1,705 s each on 16 vCPUs (AMD EPYC)."]}